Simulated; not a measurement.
{"material": "amorphous SiO₂/largely crystalline HfO₂ with an oxide layer of 75% Sm and 25% P", "family": "dipole layers between amorphous silica and largely crystalline hafnia", "design": {"dopant": "Sm", "codopant": "P", "share": 25}, "added_cations_1e14_per_cm2": {"P": 1.81, "Sm": 5.44}, "method": "Learned potentials made this structure. NEP89 quenched the two films, and PET-MAD relaxed them, and then, with every mass set to 25 u, melted the middle of the stack at 5000 K, held it at 3200 K for 4.5 ps, cooled it to 1400 K in 9 ps and then to 100 K, and relaxed it. r²SCAN in our DFT code at 500 eV (PAW, Γ point, dipole correction) then relaxed it for up to 12 steps, towards 0.12 eV/Å. Atoms tagged 0 stayed where the potentials put them, and those tagged 2 moved as one body. The undoped stacks' and crystalline oxides' values were calculated beforehand in our DFT code, with the same PAW files. A threshold shift is the vacuum step of a blank, which is the same stack with a layer of HfO₂, less this stack's. The learned potential is poor for open 4f shells, so it melted Y in place of Sm, and only the DFT relaxation tells the two apart. There Sm is trivalent, with its 4f electrons held in the core, so their levels are left out of the gap. In trials with P alone, no chain of bonds joined the silica to the hafnia in 3 of 16 cells. The shift of such a cell is that of two separate faces with the oxide between them, and not of a bonded gate stack.", "check_against_measurements": "This method missed its check: for six elements, differences between mean shifts were 0.32 V off, where 0.25 was allowed and predicting no change gives 0.44. That supports a large change's direction, and not its size. The other quantities are unchecked. No measured shift was compared for P. No measured shift was compared for Sm.", "limits": "There is no silicon channel, gate metal or fixed charge, and the layer was put at the interface by hand. The potentials have no explicit long-range electrostatics. PET-MAD's energies favour large dipoles more than r²SCAN's do, so it probably exaggerates differences between layers. The slab's free faces can set its gap. The melt's height is fixed by an assumed volume for each oxide, which the added thickness mostly repeats.", "note": "This is one small glass. Its step scatters from glass to glass by 0.6 to 1.2 V, depending on the layer, so only the mean of many is a prediction. A state's shares are as our DFT code divides it among the atoms, and another division would give other shares.", "caution": "Some of these results are doubtful; see the notes after them.", "zero_of_the_shifts": "The blank only adds HfO₂ to HfO₂, which should shift nothing, yet its vacuum step lies 0.26 ± 0.05 V from that of the stack with no layer, for an unknown cause. So the zero of these shifts is unsure by about that much, and those from the blank were mostly more negative than the measured ones.", "threshold_shift_of_all_cells_V": {"mean": -0.531, "standard_error": 0.08, "cells": 126, "mean_from_the_stack_with_no_layer": -0.278}, "r2SCAN": {"vacuum_step_hafnia_less_silica_eV": -1.096, "slab_gap_eV": 4.067, "highest_filled_state_shares": {"O": 0.94, "Si": 0.0, "Hf": 0.06, "P": 0.0, "Sm": 0.0}, "lowest_empty_state_shares": {"O": 0.4, "Si": 0.0, "Hf": 0.6, "P": 0.0, "Sm": 0.0}, "threshold_shift_V": -0.585, "largest_force_left_eV_per_angstrom": 0.091, "dopants": {"P": {"effective_coordination_number": 3.96, "oxygen_bond_angstrom": 1.536, "share_of_its_oxygens_on_Si": 0.12, "share_of_its_oxygens_on_Hf": 0.5}, "Sm": {"effective_coordination_number": 5.72, "oxygen_bond_angstrom": 2.342, "share_of_its_oxygens_on_Si": 0.4, "share_of_its_oxygens_on_Hf": 0.56}}, "Si_O_Si_bridges": 42, "oxygens_on_one_Si": 12, "O_O_bonds": 0}, "structure_from_the_learned_potentials": {"cell_angstrom": [10.5, 10.5, 29.0], "elements": "O O Si O O Si O Si Si O O O Si O O O O O O O O O O Si O O O O O Si Si O Si Si O O O O Si O O O O Si Si O Si Si Si O O Si Si O Si O O O Si O O O Si O Si O O Si O O O Si O O Hf O O O Hf O Hf O O O O O O Hf O O Hf O O O O O Hf O Hf O Hf O Hf O Hf Hf O Hf Hf Hf O Hf O O Hf O O Hf O Hf O Hf O O O O O O O O Hf Hf O Hf O O O O Hf O Hf O O O O O P O Sm O O Sm Sm O Sm O O O O Sm O O Sm P O O", "tags": "1011100100000111101111000110011001011110001000101000001011010010000110101212212112111221121111211222112222122221212121221122122111121112222112121111111111111111111111", "positions_angstrom": [[5.446, 7.721, 13.702], [4.267, 9.809, 8.652], [4.147, 10.321, 13.298], [3.348, 1.13, 12.796], [0.353, 8.313, 13.076], [1.011, 0.326, 6.604], [6.202, 9.382, 6.731], [8.521, 1.272, 10.507], [4.406, 6.244, 7.073], [1.91, 1.123, 5.503], [3.037, 5.492, 7.464], [6.726, 3.792, 5.044], [10.164, 8.204, 6.492], [0.98, 6.624, 10.072], [7.288, 2.056, 11.234], [0.671, 10.406, 15.041], [8.455, 4.455, 11.807], [7.624, 4.59, 7.462], [2.751, 6.907, 14.482], [5.47, 9.948, 12.424], [5.049, 10.385, 17.386], [2.919, 1.416, 9.795], [8.337, 10.475, 7.722], [10.288, 6.881, 9.033], [7.386, 8.302, 8.77], [1.885, 3.81, 9.215], [8.209, 10.126, 10.463], [5.408, 3.419, 7.325], [9.9, 5.67, 8.027], [4.297, 6.651, 14.143], [6.35, 8.594, 12.667], [10.489, 1.35, 7.31], [3.357, 1.663, 6.03], [2.583, 2.895, 10.353], [8.288, 2.269, 6.39], [2.281, 9.423, 10.348], [3.868, 3.76, 10.907], [5.982, 3.976, 12.427], [7.885, 8.528, 10.248], [9.252, 4.658, 5.54], [2.946, 2.609, 7.311], [0.332, 9.541, 5.878], [4.728, 0.11, 14.784], [2.288, 4.052, 7.639], [7.985, 3.82, 6.071], [8.599, 2.178, 9.026], [7.118, 3.674, 11.306], [4.647, 9.438, 7.11], [2.814, 10.378, 9.194], [0.233, 6.815, 5.857], [1.908, 10.267, 7.829], [6.268, 4.406, 8.315], [8.918, 1.454, 7.628], [4.84, 5.424, 5.707], [3.948, 0.087, 16.211], [10.433, 8.205, 8.106], [1.696, 2.823, 11.769], [6.555, 4.105, 9.848], [7.622, 9.087, 7.385], [9.145, 7.438, 10.31], [4.16, 0.255, 6.257], [5.475, 5.844, 8.282], [2.469, 2.408, 13.216], [4.175, 7.852, 6.863], [10.364, 5.351, 6.495], [8.543, 8.26, 6.332], [1.026, 4.237, 6.638], [4.408, 4.256, 12.36], [4.189, 5.835, 12.698], [4.233, 2.712, 5.113], [6.667, 7.956, 11.184], [5.255, 3.833, 5.729], [4.506, 7.618, 17.601], [6.668, 0.556, 23.896], [1.902, 0.302, 19.778], [6.671, 4.056, 23.906], [1.416, 0.554, 23.897], [0.038, 0.202, 20.374], [2.712, 9.296, 23.528], [10.465, 7.743, 20.185], [1.679, 4.129, 18.735], [9.438, 2.304, 22.137], [1.132, 0.117, 17.934], [4.309, 0.489, 20.086], [1.178, 6.137, 18.497], [9.109, 7.556, 23.949], [6.716, 5.802, 21.944], [1.675, 8.637, 14.816], [3.626, 4.253, 18.662], [6.712, 9.306, 21.939], [7.51, 2.612, 20.022], [8.289, 0.883, 19.511], [0.589, 7.733, 16.32], [8.018, 7.163, 19.925], [6.717, 2.312, 21.942], [6.695, 7.578, 16.454], [1.081, 1.429, 16.373], [1.464, 5.8, 21.944], [2.714, 2.3, 23.53], [6.668, 7.557, 23.898], [8.692, 9.289, 19.936], [9.511, 8.908, 18.166], [7.964, 9.302, 23.523], [4.184, 9.298, 22.137], [0.05, 0.554, 22.423], [7.965, 2.302, 23.527], [6.842, 9.374, 18.981], [7.965, 5.803, 23.53], [2.713, 5.798, 23.532], [0.05, 7.553, 22.424], [3.858, 7.55, 23.955], [4.828, 9.133, 19.097], [3.862, 4.048, 23.956], [9.049, 6.776, 14.878], [5.299, 7.55, 22.427], [2.34, 2.192, 19.303], [4.187, 5.8, 22.144], [9.663, 5.895, 19.5], [1.416, 7.55, 23.9], [0.053, 4.053, 22.427], [5.6, 3.944, 20.382], [1.0, 8.176, 18.305], [9.109, 0.55, 23.948], [9.436, 9.304, 22.131], [8.363, 9.698, 15.787], [3.857, 0.545, 23.95], [1.467, 2.31, 21.943], [2.949, 9.319, 16.165], [2.663, 8.961, 19.198], [1.259, 2.371, 14.266], [6.464, 5.895, 19.816], [5.304, 4.052, 22.431], [5.26, 7.478, 20.275], [4.379, 2.6, 19.389], [6.184, 2.18, 18.622], [4.189, 2.303, 22.143], [1.463, 9.301, 21.941], [9.112, 4.051, 23.95], [5.298, 0.55, 22.425], [1.014, 3.522, 16.974], [8.681, 7.834, 16.476], [1.42, 4.053, 23.905], [9.241, 6.104, 17.564], [9.437, 5.803, 22.14], [9.436, 1.731, 16.537], [7.113, 2.224, 15.936], [5.504, 6.728, 16.881], [3.097, 1.446, 16.401], [7.309, 0.472, 17.382], [3.562, 3.552, 13.552], [3.03, 9.149, 13.232], [0.088, 5.346, 15.701], [9.327, 10.127, 13.85], [4.914, 6.055, 15.583], [9.263, 6.605, 12.743], [7.879, 8.685, 13.16], [9.024, 3.855, 15.199], [6.002, 5.644, 17.842], [8.082, 4.492, 19.688], [10.051, 3.204, 12.828], [8.782, 1.746, 14.083], [0.188, 4.218, 20.153], [1.963, 7.832, 11.596], [8.531, 2.432, 15.474], [0.214, 5.216, 13.455], [9.788, 1.423, 11.465]]}, "structure_after_r2SCAN": {"cell_angstrom": [10.5, 10.5, 29.0], "elements": "O O Si O O Si O Si Si O O O Si O O O O O O O O O O Si O O O O O Si Si O Si Si O O O O Si O O O O Si Si O Si Si Si O O Si Si O Si O O O Si O O O Si O Si O O Si O O O Si O O Hf O O O Hf O Hf O O O O O O Hf O O Hf O O O O O Hf O Hf O Hf O Hf O Hf Hf O Hf Hf Hf O Hf O O Hf O O Hf O Hf O Hf O O O O O O O O Hf Hf O Hf O O O O Hf O Hf O O O O O P O Sm O O Sm Sm O Sm O O O O Sm O O Sm P O O", "tags": "1011100100000111101111000110011001011110001000101000001011010010000110101212212112111221121111211222112222122221212121221122122111121112222112121111111111111111111111", "positions_angstrom": [[5.52, 7.678, 13.62], [4.267, 9.809, 8.652], [4.345, 10.311, 13.219], [3.584, 1.147, 12.733], [0.563, 8.264, 12.944], [1.011, 0.326, 6.604], [6.202, 9.382, 6.731], [8.548, 1.214, 10.473], [4.406, 6.244, 7.073], [1.91, 1.123, 5.503], [3.037, 5.492, 7.464], [6.726, 3.792, 5.044], [10.164, 8.204, 6.492], [0.946, 6.535, 10.074], [7.367, 2.026, 11.248], [0.829, 10.386, 14.851], [8.545, 4.422, 11.669], [7.624, 4.59, 7.462], [2.83, 6.832, 14.332], [5.652, 9.917, 12.336], [5.198, 10.276, 17.269], [2.966, 1.367, 9.756], [8.337, 10.475, 7.722], [10.288, 6.881, 9.033], [7.386, 8.302, 8.77], [1.918, 3.793, 9.218], [8.167, 10.085, 10.482], [5.408, 3.419, 7.325], [9.9, 5.67, 8.027], [4.383, 6.592, 14.02], [6.438, 8.508, 12.578], [10.489, 1.35, 7.31], [3.357, 1.663, 6.03], [2.67, 2.847, 10.298], [8.288, 2.269, 6.39], [2.307, 9.334, 10.316], [3.974, 3.711, 10.808], [6.076, 3.989, 12.381], [7.868, 8.489, 10.244], [9.252, 4.658, 5.54], [2.946, 2.609, 7.311], [0.332, 9.541, 5.878], [4.958, 0.083, 14.693], [2.288, 4.052, 7.639], [7.985, 3.82, 6.071], [8.599, 2.178, 9.026], [7.192, 3.643, 11.258], [4.647, 9.438, 7.11], [2.81, 10.328, 9.195], [0.233, 6.815, 5.857], [1.908, 10.267, 7.829], [6.268, 4.406, 8.315], [8.918, 1.454, 7.628], [4.84, 5.424, 5.707], [4.129, 0.02, 16.092], [10.433, 8.205, 8.106], [1.837, 2.738, 11.722], [6.57, 4.053, 9.824], [7.622, 9.087, 7.385], [9.147, 7.433, 10.247], [4.16, 0.255, 6.257], [5.475, 5.844, 8.282], [2.646, 2.378, 13.158], [4.175, 7.852, 6.863], [10.364, 5.351, 6.495], [8.543, 8.26, 6.332], [1.026, 4.237, 6.638], [4.506, 4.254, 12.246], [4.26, 5.847, 12.517], [4.233, 2.712, 5.113], [6.622, 7.848, 11.09], [5.255, 3.833, 5.729], [4.7, 7.507, 17.375], [6.823, 0.364, 23.662], [2.089, 0.175, 19.595], [6.826, 3.863, 23.672], [1.572, 0.362, 23.663], [0.224, 0.007, 20.147], [2.867, 9.104, 23.294], [10.617, 7.567, 19.957], [1.886, 4.008, 18.57], [9.593, 2.112, 21.903], [1.314, -0.022, 17.755], [4.52, 0.34, 19.905], [1.36, 5.989, 18.245], [9.264, 7.364, 23.715], [6.871, 5.61, 21.71], [1.813, 8.65, 14.666], [3.835, 4.12, 18.424], [6.868, 9.113, 21.705], [7.696, 2.444, 19.819], [8.456, 0.706, 19.346], [0.761, 7.698, 16.151], [8.174, 6.977, 19.708], [6.872, 2.12, 21.708], [6.871, 7.424, 16.171], [1.254, 1.341, 16.247], [1.62, 5.608, 21.71], [2.87, 2.107, 23.296], [6.824, 7.365, 23.664], [8.829, 9.106, 19.734], [9.645, 8.812, 17.958], [8.119, 9.11, 23.289], [4.34, 9.106, 21.903], [0.206, 0.361, 22.189], [8.12, 2.11, 23.293], [7.0, 9.177, 18.776], [8.12, 5.61, 23.295], [2.868, 5.605, 23.298], [0.205, 7.36, 22.189], [4.013, 7.358, 23.72], [4.996, 8.965, 18.926], [4.018, 3.856, 23.722], [9.288, 6.649, 14.7], [5.454, 7.358, 22.192], [2.53, 2.067, 19.124], [4.342, 5.608, 21.91], [9.819, 5.723, 19.27], [1.572, 7.357, 23.665], [0.209, 3.861, 22.193], [5.766, 3.755, 20.147], [1.146, 8.063, 18.141], [9.264, 0.358, 23.714], [9.591, 9.112, 21.897], [8.579, 9.565, 15.495], [4.012, 0.352, 23.716], [1.622, 2.117, 21.709], [3.126, 9.266, 15.995], [2.826, 8.824, 19.012], [1.458, 2.321, 14.216], [6.625, 5.71, 19.586], [5.459, 3.86, 22.197], [5.415, 7.27, 20.046], [4.578, 2.44, 19.081], [6.408, 2.039, 18.397], [4.345, 2.11, 21.909], [1.618, 9.108, 21.706], [9.268, 3.859, 23.716], [5.454, 0.358, 22.19], [1.214, 3.387, 16.839], [8.865, 7.729, 16.242], [1.575, 3.86, 23.671], [9.431, 6.022, 17.362], [9.592, 5.61, 21.906], [9.621, 1.662, 16.369], [7.321, 2.326, 15.838], [5.686, 6.604, 16.661], [3.298, 1.388, 16.31], [7.524, 0.328, 17.141], [3.671, 3.591, 13.461], [3.222, 9.153, 13.153], [0.498, 5.322, 15.532], [9.521, 10.101, 13.458], [5.017, 5.915, 15.397], [9.436, 6.521, 12.526], [7.996, 8.532, 12.973], [9.332, 3.797, 15.009], [6.188, 5.511, 17.601], [8.256, 4.319, 19.441], [10.195, 3.157, 12.719], [8.864, 1.704, 13.956], [0.358, 4.05, 19.944], [2.239, 7.59, 11.557], [8.727, 2.426, 15.336], [0.536, 5.184, 13.2], [9.865, 1.258, 11.372]]}, "notes_on_the_results": {"known_limit": "Where our DFT code holds a lanthanide's 4f shell in the core, it uses pslibrary's PAW files with an added f projector. That projector was set by agreement with VASP, so a repeat in VASP isn't wholly independent. "}, "run_times": ["melt and quench of 2 cells with the learned potential PET-MAD, 64 runs (166 atoms): 2,978 to 6,451 s each on 4 vCPUs (AMD EPYC, Intel Xeon).", "r²SCAN relaxation in our DFT code, 128 runs (166 atoms): 169 to 1,270 s each on 16 vCPUs (AMD EPYC, Intel Xeon).", "HSE06 single point in our DFT code, 3 runs (166 atoms): 434 to 578 s each on 16 vCPUs (AMD EPYC)."]}